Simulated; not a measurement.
{"formula": "TaV2MoO6", "space_group": "R3", "property": "band gap and magnetic moments under pressure", "method": {"name": "r²SCAN+U (U = 1 eV on V and 2.7 eV on Mo), from cells of slightly less and more volume with the shape and atoms relaxed, at 0 K", "program": "dft", "known_error": "In our tests of r²SCAN on nine mostly stiff crystals without moments, the gap's dE/d ln V was on average 1.0 eV from the measured one and its dE/dP 7 meV per GPa, though a soft crystal's error per GPa can be many times that, and those tests say nothing of a magnet's slopes."}, "notes": ["The slopes leave out spin–orbit coupling, which can change them.", "The remaining notes are on the crystal's structure and ground state.", "The gap in r²SCAN+U may be too narrow, but a U on Mo or W can also open a gap in a crystal that is really a metal.", "r²SCAN+U can choose the wrong magnetic order, or give one to a crystal that really has none."], "caution": "The crystal's structure or ground state is in some doubt; see the notes after the results.", "values": {"gap_slope_with_pressure_meV_per_GPa": -8.6, "gap_slope_with_log_volume_eV": 1.57, "least_direct_gap_slope_with_log_volume_eV": 1.46, "log_moment_slope_with_log_volume": 0.49, "hydrostatic_bulk_modulus_GPa": 183}, "structure": {"cell": {"a": 5.182, "c": 14.574}, "sites": [["Ta", "3a", 0, 0, 0], ["V", "3a", 0, 0, 0.1906], ["V", "3a", 0, 0, 0.6913], ["Mo", "3a", 0, 0, 0.5022], ["O", "9b", 0.0084, 0.7016, 0.0916], ["O", "9b", 0.0193, 0.3326, 0.5979]], "relaxed_in": "r²SCAN+U (U = 1 eV on V and 2.7 eV on Mo)", "starting_structure": "a calculated one from the Alexandria database"}, "ground_state": {"method": "r²SCAN+U", "program": "dft", "energy_above_hull_meV_per_atom": 69, "band_gap_eV": 1.67, "band_gap_with_spin_orbit_eV": 1.55, "magnetic_order": "antiferromagnetic", "kind_of_order_is_decided_in_this_method": false}, "notes_on_the_results": {"notes": ["With 2% less and more volume (steps of 0.02 in ln V), and the shape and atoms relaxed, in the same magnetic order, the pressure changes by +3.81 and −3.51 GPa, which is a bulk modulus of 183 GPa. Each 1% of volume changes a by 0.40% and c by 0.21%.", "The r²SCAN+U gap changes by −30 meV when squeezed and by +32 meV when stretched, so dE/d ln V is 1.57 eV and dE/dP is −8.6 meV per GPa.", "The least direct gap changes by −28 meV when squeezed and by +30 meV when stretched, so its dE/d ln V is 1.46 eV and its dE/dP is −7.9 meV per GPa.", "The integral of the spin density's size, which is 0.83 μB per atom, changes by −1.00% when squeezed and by +0.94% when stretched, so d ln m/d ln V is 0.49.", "The remaining notes are on the crystal's structure and ground state.", "The lowest calculated mixture of competing phases rests on the fitted energy of Mo, with which that metal's compounds are usually off by 0.1 eV for each of its atoms, and seldom by over 0.3. Alloys and other metal-rich compounds of Mo are left out in r²SCAN+U, and one of them might lower the mixture.", "The magnetic order is undecided, since the runs disagree on how the lowest states rank."]}, "run_times": {"this_property": ["r²SCAN+U relaxation in a fixed cell, 5 runs (20 atoms, 196 k-points, spin-polarised): from 21 s (2 steps) to 38 s (5 steps) on 16 vCPUs (AMD EPYC), summing to 2.5 min.", "r²SCAN+U single point with band energies, 3 runs (20 atoms, 196 k-points, bands at 28 k-points, spin-polarised): 20 to 25 s each on 16 vCPUs (AMD EPYC), summing to 68 s.", "Together these used 59 vCPU-minutes."]}}